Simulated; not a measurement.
{"formula": "CrPt2Cu", "space_group": "P4/mmm", "property": "optical response and colour of a metal", "method": {"name": "r²SCAN", "program": "dft", "known_error": "In our tests on 21 metals, its reflectance near 633 nm missed the measured one by 4 percentage points in the median, but by 19 to 28 in copper, TiN and AuAl₂, and in an earlier test by 38 in VN."}, "notes": ["The spectrum is that of independent particles, without local fields or spin–orbit coupling. The free electrons' damping isn't calculated, but taken as 0.1 eV. The transitions between bands are smeared by 0.1 eV, and their lifetimes, which would smooth peaks and dips, are left out.", "A reflectance is a flat surface's at normal incidence, and the colour is that of its mirror reflection in daylight. They and ε are means over polarisations. The film is free-standing and has that mean ε, and the sunlight is AM1.5G. The sphere is far smaller than the wavelength, and a value for a range is a mean over photon energy.", "r²SCAN puts the filled d bands of Cu too high, so any transitions from them begin too low, in a true metal by some tenths of an eV. These are the figures of the magnetic order that is given, and can change much with that order. The plasma energy and colour can be far off if the moments are false.", "The lowest plasmon is taken as the first energy at which ε₁ rises through zero with an ε₂ under 2, or under 5 if that zero is sharp. The strongest peak of energy loss can lie far higher. Over 8 eV ε₁ often grazes zero, so the plasmon can be many eV wide, and another zero could have counted. Its energy hasn't been tested against measurement.", "The remaining notes are on the crystal's structure and ground state.", "r²SCAN puts the magnetic metals Cr, Fe and Co too low in energy beside many of their compounds, so one that has been made can seem unstable, most of all where that element is among its competing phases.", "r²SCAN can give a metal moments that are too large, or that the real one lacks, and can choose the wrong order."], "structure": {"cell": {"a": 3.908, "c": 3.659}, "sites": [["Cr", "1a", 0, 0, 0], ["Pt", "2e", 0, 0.5, 0.5], ["Cu", "1c", 0.5, 0.5, 0]], "relaxed_in": "r²SCAN", "starting_structure": "a calculated one from the Alexandria database"}, "values": {"unscreened_plasma_energy_of_free_electrons_eV": 5.07, "least_unscreened_plasma_energy_over_polarisations_eV": 4.73, "polarisation_of_plasmon_and_onset": "none, as they are those of the mean ε", "lowest_plasmon_eV": 22.16, "interband_onset_eV": null, "reflectance_percent": {"450 nm": 61, "550 nm": 63, "633 nm": 64, "650 nm": 65}, "permittivity_at_633_nm": {"ε1": -6.3, "ε2": 30}, "interband_ε2": {"0.5 eV": 59, "0.75 eV": 51, "1 eV": 45, "1.25 eV": 29, "1.5 eV": 31, "2 eV": 29, "3 eV": 17, "5 eV": 6.2}, "plasmonic_quality_−ε1/ε2_at_633_nm": 0.21, "colour_CIELAB": {"L*": 83, "a*": 0, "b*": 1, "C*": 1}, "sunlight_absorbed_by_an_opaque_piece_percent": 35, "daylight_through_a_10_nm_film_percent": 16, "width_of_hyperbolic_range_eV": 0.0, "absorption_of_a_small_sphere_in_water_um2_per_um3": {"400 to 700 nm": 12, "700 to 1350 nm": 4.0}, "mean_interband_ε2_from_800_to_2500_nm": 41}, "ground_state": {"method": "r²SCAN", "program": "dft", "energy_above_hull_meV_per_atom": 20, "magnetic_order": "ferromagnetic"}, "notes_on_the_results": {"notes": ["The free electrons' plasma energy is 5.07 eV (5.2 across c and 4.7 along c). The mean ε₁ first rises through zero at 1.39 eV, but with an ε₂ of 31 that is too damped to count as a plasmon. The lowest zero that is sharp, or has little loss, is the plasmon at 22.16 eV.", "Up to 8 eV, the mean ε₂ of the transitions between bands has a local peak of 39 at 1.7 eV. It is already over 1 at 0.3 eV, the lowest energy that is looked at, so no onset is given. A clear window, in which it stays under 1 just above the plasmon, is looked for only where the plasmon lies under 5 eV.", "At 633 nm, depending on the polarisation, it reflects 63% across c and 65% along c, a contrast of 3 points by the unrounded values.", "The absorption of a small sphere of it in water has no strong, clear peak between 0.5 and 5 eV, but rises to 86 μm² per μm³ by 5 eV. The sphere's plasmon needs ε₁ near −3.5 and a small ε₂.", "From 1.22 eV to 1.43 eV, ε₁ is negative for one polarisation and positive for another, and that is the widest of several such stretches. But to count as hyperbolic it has to be larger in size than ε₂ in both, and no such range is 0.05 eV wide. Within that stretch it comes nearest at 1.32 eV, where ε is −5.8 + 27i across c and 4.2 + 36i along c."]}, "run_times": {"this_property": ["r²SCAN single point with independent-particle optics (4 atoms, 3,718 k-points, 1,859-point k-mesh for the optics, 72 bands, k·p interpolation between the k-points, spin-polarised): 1.8 min on 4 vCPUs (AMD EPYC)."]}}